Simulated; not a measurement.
{"formula": "La4RuSn3", "space_group": "Pmm2", "property": "Bader charges", "method": {"name": "r²SCAN, with Bader's analysis of the density", "program": "our DFT code", "known_error": "In our tests on over 100 crystals, our DFT code's and VASP's mean charges of an element differed by 0.01 e in the median, and by about 0.3 e at most, in perchlorates, where our DFT code's match a calculation with all the electrons."}, "notes": ["Sites are numbered by element in the order of the structure's list, and are given only where an element's atoms differ by 0.05 e or more.", "A Bader charge is not an oxidation state: in a salt it's usually smaller, and in an alloy it also counts how the atoms share the space.", "Our own script averages the atoms' charges, and gives any maximum of the density on a bond between two like atoms of a non-metal or metalloid to those atoms.", "Electrons between the atoms, as in an electride, count as an atom's unless the density has a maximum there.", "The values leave out spin–orbit coupling."], "caution": "The crystal's structure or ground state is in some doubt; see the notes after the results.", "structure": {"cell": {"a": 4.479, "b": 4.744, "c": 11.4}, "sites": [["La", "1a", 0, 0, 0], ["La", "1b", 0, 0.5, 0.4304], ["La", "1c", 0.5, 0, 0.6664], ["La", "1d", 0.5, 0.5, 0.1712], ["Ru", "1a", 0, 0, 0.202], ["Sn", "1b", 0, 0.5, 0.7223], ["Sn", "1c", 0.5, 0, 0.3667], ["Sn", "1d", 0.5, 0.5, 0.8914]], "relaxed_in": "r²SCAN", "starting_structure": "a calculated one from the Alexandria database"}, "values": {"mean_charges_e": {"La": 1.23, "Ru": -1.24, "Sn": -1.23}, "charges_of_unlike_sites_e": {"La1": 1.04, "La2": 1.3, "La3": 1.33, "La4": 1.26, "Sn1": -1.19, "Sn2": -1.37, "Sn3": -1.13}, "mean_basin_volumes_Å3": {"La": 26.1, "Ru": 27.4, "Sn": 36.8}}, "ground_state": {"method": "r²SCAN", "program": "our DFT code", "energy_above_hull_meV_per_atom": 86, "magnetic_order": "ferromagnetic"}, "notes_on_the_results": {"notes": ["The remaining notes are on the crystal's structure and ground state.", "DFT often gives a metal weak moments that the real one lacks, so this one's may not be real."]}, "run_times": {"this_property": ["Our DFT code, r²SCAN single point with Bader charges (8 atoms, 384 k-points, spin-polarised): 65 s on 16 vCPUs (AMD EPYC)."]}}